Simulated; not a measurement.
{"formula": "BaDy2CuO5", "space_group": "Pnma", "property": "band gap", "method": {"name": "HSE06, without phonons or spin–orbit coupling", "program": "our DFT code", "known_error": "In our tests on nine magnetic oxides of copper, HSE06's gap was always wider than the measured one, by 1.4 eV on average."}, "notes": ["Whether the gap is direct is judged in the zone of the magnetic cell, which is twice as large as the crystal's primitive cell and folds its bands.", "Real 4f levels can lie within the gap, and absorb light below it.", "Excitations within a partly filled d shell can absorb light far below this gap.", "The remaining notes are on the crystal's structure and ground state.", "Dy is calculated as trivalent, with its 4f electrons held in the core, so their moment and levels are left out. Its PAW file is pslibrary's, regenerated with an added f projector that was set by agreement with VASP.", "r²SCAN can choose the wrong magnetic order, or give one to a crystal that really has none."], "values": {"band_gap_eV": 3.75, "gap_type": "direct", "least_direct_gap_eV": 3.75, "sizes_of_the_largest_moments_within_atomic_spheres_μB": {"Cu": 0.71}}, "structure": {"cell": {"a": 12.147, "b": 5.655, "c": 7.139}, "sites": [["Ba", "4c", 0.0949, 0.25, 0.0691], ["Dy", "4c", 0.2121, 0.25, 0.6148], ["Dy", "4c", 0.4257, 0.25, 0.8969], ["Cu", "4c", 0.3392, 0.25, 0.2837], ["O", "4c", 0.3998, 0.25, 0.5813], ["O", "8d", 0.0676, 0.5071, 0.6645], ["O", "8d", 0.2277, 0.0048, 0.3549]], "relaxed_in": "r²SCAN", "starting_structure": "a measured one from the Crystallography Open Database"}, "ground_state": {"method": "r²SCAN", "program": "our DFT code", "energy_above_hull_meV_per_atom": 0, "band_gap_eV": 1.59, "magnetic_order_without_4f_moments": "antiferromagnetic"}, "run_times": {"this_property": ["Our DFT code, HSE06 single point with band energies (72 atoms, 4 k-points, bands at 6 k-points, spin-polarised): 41 min on 32 vCPUs (AMD EPYC)."]}}